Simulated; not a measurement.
{"formula": "AgZn3", "space_group": "Pmmn", "property": "optical response and colour of a metal", "method": {"name": "r²SCAN", "program": "dft", "known_error": "In our tests on 21 metals, its reflectance near 633 nm missed the measured one by 4 percentage points in the median, but by 19 to 28 in copper, TiN and AuAl₂, and in an earlier test by 38 in VN."}, "notes": ["The spectrum is that of independent particles, without local fields or spin–orbit coupling. The free electrons' damping isn't calculated, but taken as 0.1 eV. The transitions between bands are smeared by 0.1 eV, and their lifetimes, which would smooth peaks and dips, are left out.", "A reflectance is a flat surface's at normal incidence, and the colour is that of its mirror reflection in daylight. They and ε are means over polarisations. The film is free-standing and has that mean ε, and the sunlight is AM1.5G. The sphere is far smaller than the wavelength, and a value for a range is a mean over photon energy. The dip is the lowest clear local minimum from 390 to 750 nm, and its place is only rough.", "r²SCAN puts the filled d bands of Ag too high, so any transitions from them begin too low, in a true metal by some tenths of an eV.", "The lowest plasmon is taken as the first energy at which ε₁ rises through zero with an ε₂ under 2, or under 5 if that zero is sharp. The strongest peak of energy loss can lie far higher. Over 8 eV ε₁ often grazes zero, so the plasmon can be many eV wide, and another zero could have counted. Its energy hasn't been tested against measurement."], "values": {"unscreened_plasma_energy_of_free_electrons_eV": 8.4, "least_unscreened_plasma_energy_over_polarisations_eV": 7.64, "polarisation_of_plasmon_and_onset": "along a", "lowest_plasmon_eV": 11.4, "interband_onset_eV": null, "reflectance_percent": {"450 nm": 72, "550 nm": 65, "633 nm": 60, "650 nm": 59}, "permittivity_at_633_nm": {"ε1": -2.2, "ε2": 27}, "dip_in_reflectance": {"wavelength_nm": 720, "reflectance_percent": 52}, "interband_ε2": {"0.5 eV": 58, "0.75 eV": 25, "1 eV": 12, "1.25 eV": 9.2, "1.5 eV": 9.4, "2 eV": 27, "3 eV": 16, "5 eV": 2.2}, "plasmonic_quality_−ε1/ε2_at_633_nm": 0.08, "colour_CIELAB": {"L*": 84, "a*": -1, "b*": -6, "C*": 6}, "sunlight_absorbed_by_an_opaque_piece_percent": 25, "daylight_through_a_10_nm_film_percent": 14, "width_of_hyperbolic_range_eV": 0.0, "absorption_of_a_small_sphere_in_water_um2_per_um3": {"400 to 700 nm": 9.0, "700 to 1350 nm": 4.6}, "mean_interband_ε2_from_800_to_2500_nm": 19}, "structure": {"origin_choice": 2, "cell": {"a": 4.383, "b": 5.573, "c": 4.842}, "sites": [["Ag", "2a", 0.25, 0.25, 0.1569], ["Zn", "2b", 0.25, 0.75, 0.1801], ["Zn", "4e", 0.25, 0.0018, 0.6617]], "relaxed_in": "r²SCAN", "starting_structure": "a calculated one from the Open Quantum Materials Database"}, "ground_state": {"method": "r²SCAN", "program": "dft", "energy_above_hull_meV_per_atom": 1, "magnetic_order": "none"}, "notes_on_the_results": {"notes": ["The free electrons' plasma energy is 8.40 eV (8.9 along a, 8.6 along b and 7.6 along c). The plasmon is given for light polarised along a, where the crystal conducts best. With the transitions between bands, the lowest plasmon lies at 11.40 eV, where that polarisation's ε₁ rises through zero and ε₂, with the free electrons' part, is 1.3.", "Up to 8 eV, the mean ε₂ of the transitions between bands has a local peak of 29 at 2.3 eV. For light polarised along a, the ε₂ of the transitions between bands is already over 1 at 0.3 eV, the lowest energy that is looked at, so no onset is given. A clear window, in which it stays under 1 just above the plasmon, is looked for only where the plasmon lies under 5 eV.", "At 633 nm, by axis, ε is −7.1 + 27i along a, 0.79 + 29i along b and −0.35 + 25i along c. Depending on the polarisation, it reflects 63% along a, 59% along b and 58% along c, a contrast of 6 points by the unrounded values.", "Between 0.5 and 5 eV, a small sphere of it in water absorbs with its most prominent peak at 1.64 eV, where its cross-section for each volume is 15 μm² per μm³ and ε is −4.6 + 7.6i for the polarisation that absorbs most. By 5 eV that cross-section has risen further, to 166. The sphere's plasmon needs ε₁ near −3.5 and a small ε₂.", "From 1.70 eV to 1.98 eV, ε₁ is negative for one polarisation and positive for another. But to count as hyperbolic it has to be larger in size than ε₂ in both, and no such range is 0.05 eV wide. Within that stretch it comes nearest at 1.75 eV, where ε is −5.2 + 24i along a, 3.3 + 15i along b and −0.73 + 16i along c."]}, "run_times": {"this_property": ["r²SCAN single point with independent-particle optics (8 atoms, 504 k-points, 252-point k-mesh for the optics, 93 bands, k·p interpolation between the k-points): 47 s on 4 vCPUs (AMD EPYC)."]}}